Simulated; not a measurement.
{"formula": "Ti2Pd6Au", "space_group": "C2/m", "property": "orbital make-up of the electronic states", "method": {"name": "r²SCAN, with Löwdin's projections of the states", "program": "our DFT code", "known_error": "In our tests on 61 crystals, our DFT code and VASP agreed within 0.05 eV on a centre and 1 point on a share nine times in ten, but another choice of orbitals often changes a share by 10 to 60% of itself, and typically moves a centre by 0.1 eV, or by 0.3 for an early metal's d and 0.7 for a metal's p."}, "notes": ["Our DFT code projects the states on free atoms' orbitals, made orthogonal by Löwdin's method, and our own script averages over energy, so counts and shares are approximate.", "A shell's centre is the mean energy of the middle 80% of its filled states, over all its element's atoms, and its marks are the means around their 10% and 90% points. Its count includes its share of the bonds, so a formally empty shell has one too.", "Energies are from the Fermi level, and states are counted down to −12 eV, or −17 for Ti 3d. A shell may have gaps between its marks, so its centre is a mean and needn't be a level. Weight in a distant band can pull a mark far out, and the centre too.", "Densities of states are of both spins, and are converged to about 5%, except beside narrow peaks and in dips. Those at the Fermi level are averaged over about 0.1 eV, so beside a steep edge they take in its tail.", "The rest of the states lies in shells that aren't named, such as most elements' outer s, or in no orbital, as between the atoms. Most metals' empty p shells aren't projected on, so their neighbours' counts and shares take in part of that weight.", "These states are calculated without spin–orbit coupling, which would split Au 5d."], "structure": {"cell": {"a": 8.85, "b": 3.903, "c": 8.321, "beta": 108.44}, "sites": [["Ti", "4i", 0.3228, 0, 0.7641], ["Pd", "4i", 0.0023, 0, 0.3309], ["Pd", "4i", 0.3329, 0, 0.1113], ["Pd", "4i", 0.3331, 0, 0.4443], ["Au", "2a", 0, 0, 0]], "relaxed_in": "r²SCAN", "starting_structure": "a calculated one from the Alexandria database"}, "values": {"filled_shells": {"Ti 3d": {"electrons_per_atom": 2.7, "centre_eV": -2.31, "lower_mark_eV": -5.2, "upper_mark_eV": -0.2}, "Pd 4d": {"electrons_per_atom": 9.3, "centre_eV": -3.1, "lower_mark_eV": -5.1, "upper_mark_eV": -1.3}, "Au 5d": {"electrons_per_atom": 9.6, "centre_eV": -5.03, "lower_mark_eV": -6.0, "upper_mark_eV": -2.3}}, "states_at_the_fermi_level_per_eV_per_atom": 0.75, "mean_states_per_eV_per_atom_in_ranges_from_the_fermi_level": {"−1.5 to 0 eV": 0.87, "−0.3 to 0 eV": 0.68, "0 to 0.3 eV": 0.67, "0 to 1.5 eV": 0.85}, "shares_at_the_fermi_level_percent": {"Ti 3d": 48, "Pd 4d": 27, "Au 5d": 2, "the rest": 23}, "states_at_the_fermi_level_per_eV_per_atom_of_its_element": {"Ti 3d": 1.63, "Pd 4d": 0.3, "Au 5d": 0.1}}, "ground_state": {"method": "r²SCAN", "program": "our DFT code", "energy_above_hull_meV_per_atom": 56, "magnetic_order": "none"}, "notes_on_the_results": {"notes": ["Within 1.5 eV of the Fermi level the density of states, per eV and atom and averaged over about 0.1 eV, is highest (1.77) at +1.40 eV. Within 1.5 eV of the Fermi level it is lowest (0.46) at +0.60 eV."]}, "run_times": {"this_property": ["Our DFT code, r²SCAN single point with density of states (9 atoms, 500 k-points, 3,249-point k-mesh for the density of states): 47 s on 16 vCPUs (Intel Xeon)."]}}